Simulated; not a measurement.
{"step": "H in the O vacancy + H on a nearby anion → the vacancy + H₂, in a cell of charge +2", "site": "a vacancy of O", "place": "1.3 Å into the amorphous InGaZnO₄ from interface 1, amorphous InGaZnO₄ under amorphous SiO₂", "stack": "amorphous SiO₂ on amorphous InGaZnO₄", "series": ["the reactions of one O vacancy (at O123, a vacancy of O) in a stack of amorphous SiO₂ on amorphous InGaZnO₄, by the reagent", "the step H in the O vacancy + H on a nearby anion → the vacancy + H₂, in a cell of charge +2, at the O vacancy of amorphous InGaZnO₄ in a stack of amorphous SiO₂ on amorphous InGaZnO₄, by its depth at interface 1, amorphous InGaZnO₄ under amorphous SiO₂"], "model": "The clean cell has 245 atoms and is 11.0 × 11.0 Å in the plane. It repeats 14 Å of amorphous InGaZnO₄ and 12 Å of amorphous SiO₂, with no vacuum. The periodic stack has 14 Å of amorphous InGaZnO₄ and 12 Å of amorphous SiO₂, with two abrupt interfaces and no hydrogen. Both glasses were melted and quenched together, with walls to keep their cations from mixing, on the learned potential NEP89, and then annealed on the learned potential PET-MAD, while a restraint kept the layers from polarising along the normal. This one was chosen from 8 that r²SCAN relaxed, by their energies, gaps, built-in fields and odd coordinations. r²SCAN aged it by keeping whichever of 644 local disturbances lowered it, and relaxed its atoms and its period at a fixed area. The disorder of so small a cell leaves a built-in field of about 0.6 V/nm in the amorphous SiO₂, in r²SCAN. It is one model of many possible local structures.", "method": "Plane-wave PAW DFT in our DFT code, with waves that fade out about a cutoff of 510 eV and end at 561, the one k-point (¼, ¼, ¼) and 0.01 eV of Gaussian smearing. A model of springs sketched routes for this step, with its possible partners and the sides from which they meet. A learned potential followed those, and proposed 4 routes. The meta-GGA r²SCAN took a single point at each one's top, and relaxed the ends of each, with all atoms free in a fixed lattice. It ran a climbing-image nudged elastic band of five inner images on 1 of them. That path dipped under an end, so it was run again from the dip. The screened hybrid HSE06 then relaxed that route's ends and band again. The values in the double range-separated hybrid HISS are single points on HSE06's structures. A charge's periodic images are removed by this study's own solution of Komsa and Pasquarello's model for layered dielectrics. A band edge is the bulk's in the same functional, lined up by the potential in its layer. Every functional's start, top and end were solved with a search for lower electronic states. This is one step at one site of one model, and another mechanism can be lower. The energies have no vibrations, tunnelling or temperature.", "known_errors": "Against 10 measured activation energies of H₂'s reaction with dangling bonds and of the H's loss, with zero-point terms, HSE06 was 0.35 eV off on average (16% of their size). That missed our marks, but beat predicting no change between like cases. The others' mean misses were: HISS 0.36 eV (17%), r²SCAN 0.39 eV (18%). At the Si and Ge of a channel, its barriers counted from H₂ in the gas were on average 0.33 eV too low (21%), and its energies to free an H atom 0.48 eV too high (18%). Some of the measured barriers count from H₂ dissolved in the oxide, which could move that first error by 0.1 eV (6%) either way. Those are all in Si, SiGe, SiC or SiO₂, and no other material's, passivant's or step's energy was checked. In 162 cases drawn at random, a wider search from another seed found a top over 0.1 eV lower in r²SCAN for 11, by up to 1.05 eV (65% of its barrier). In 124 cases, VASP's r²SCAN barrier on the same structures differed by 0.01 eV on average (0.9%).", "conventions": "The reaction energy is the end's less the start's. Each is this route's own local minimum, with the reactants or the products side by side, and their lowest form can lie well under it. Atoms keep their numbers in the clean stack, but for added ones and the site's own H, which follow those, and z runs across the layers. Each near atom is given in one periodic image, so a bond may cross the cell's edge. An IAO charge is an atom's charge in our DFT code's intrinsic atomic orbitals. This thin cell's gap is wider than the bulk's, so it can hold a carrier on atoms that it would leave in a thick layer.", "bonds_in_HSE06": {"broken": ["In25–H246", "O61–H247"], "formed": ["H246–H247"]}, "barrier_eV": {"HSE06": 0.58, "HISS": 0.68, "r²SCAN": 0.43}, "reverse_barrier_eV": {"HSE06": 0.1, "HISS": 0.18, "r²SCAN": 0.07}, "reaction_energy_eV": {"HSE06": 0.48, "HISS": 0.5, "r²SCAN": 0.36}, "agreement_of_the_functionals": {"spread_of_the_barrier": "0.25 eV, or 43% of HSE06's barrier", "all_give_the_reaction_energy_one_sign": true}, "paths": {"HSE06": {"distance_along_it_angstrom": [0.0, 0.31, 0.67, 1.02, 1.28, 1.6, 1.88], "uncorrected_energy_eV": [0.0, 0.02, 0.24, 0.58, 0.53, 0.48, 0.46], "lengths_angstrom": {"Ga14–H246": [3.16, 3.18, 3.12, 3.07, 3.12, 3.22, 3.36], "In25–H246": [1.75, 1.76, 1.83, 1.99, 2.11, 2.23, 2.3], "In30–H246": [3.54, 3.47, 3.41, 3.41, 3.38, 3.33, 3.23], "O61–H247": [0.99, 0.99, 1.07, 1.46, 1.74, 2.01, 2.21], "H246–H247": [1.58, 1.51, 1.2, 0.87, 0.79, 0.77, 0.76]}}, "r²SCAN": {"distance_along_it_angstrom": [0.0, 0.16, 0.63, 0.94, 1.2, 1.38, 1.74], "uncorrected_energy_eV": [0.0, 0.01, 0.24, 0.44, 0.41, 0.38, 0.36], "lengths_angstrom": {"Ga14–H246": [3.16, 3.14, 3.1, 3.07, 3.14, 3.2, 3.34], "In25–H246": [1.76, 1.76, 1.86, 2.0, 2.11, 2.18, 2.3], "In30–H246": [3.49, 3.47, 3.38, 3.38, 3.35, 3.31, 3.22], "O61–H247": [1.0, 1.0, 1.12, 1.49, 1.75, 1.9, 2.19], "H246–H247": [1.53, 1.45, 1.13, 0.86, 0.79, 0.78, 0.76]}}}, "hydrogen's_vibrations_in_r²SCAN": {"moving_atoms_with_all_others_held": ["H246", "H247"], "harmonic_modes_per_cm": {"start": [563, 643, 761, 1211, 1655, 3047], "top": ["112i", 463, 837, 1168, 1257, 2531], "end": [280, 316, 534, 572, 826, 4058]}, "zero_point_energy_to_add_eV": {"barrier": {"H": -0.101, "D": -0.071}, "reverse_barrier": {"H": -0.02, "D": -0.014}, "reaction_energy": {"H": -0.08, "D": -0.057}}}, "rates": {"about": "Estimates as (kT/h) exp(−barrier/kT), with any zero-point term above, and with no entropy or tunnelling. They are for atoms that already lie as at that end, so the supply of a reactant isn't in them. A barrier under 0.15 eV has none, nor has a path with no top between its ends, or an end that is held or that lies over a dip. The isotope ratio is from the harmonic partition functions of the modes above. An error of 0.1 eV is a factor of 18 at 125 °C, and of 6 at 400 °C.", "forward at 125 °C": {"log10_per_second": {"HSE06": 6.9, "HISS": 5.6, "r²SCAN": 8.8}, "spread_in_decades": 3.2, "rate_over_that_with_D_for_every_moving_H": 2.5}, "forward at 400 °C": {"log10_per_second": {"HSE06": 9.6, "HISS": 8.8, "r²SCAN": 10.7}, "spread_in_decades": 1.9, "rate_over_that_with_D_for_every_moving_H": 1.9}, "reverse at 125 °C": {"log10_per_second": {"HISS": 10.9}, "rate_over_that_with_D_for_every_moving_H": 1.9}, "reverse at 400 °C": {"log10_per_second": {"HISS": 11.9}, "rate_over_that_with_D_for_every_moving_H": 1.8}}, "electrons_in_HSE06": {"gap of amorphous InGaZnO₄, eV": 2.62, "start": {"iao_charges": {"H246": -0.22, "H247": 0.38, "Ga14": 1.12, "In25": 1.02, "In30": 1.35, "O61": -0.71}, "localised orbitals over the valence edge of amorphous InGaZnO₄": [{"eV": -0.17, "spin": "both", "filling": 1.0, "largest_shares": {"H246": 0.26, "O83": 0.12, "O203": 0.06, "In25": 0.05}}]}, "top": {"iao_charges": {"H246": -0.14, "H247": 0.21, "Ga14": 1.1, "In25": 1.19, "In30": 1.35, "O61": -0.79}}, "end": {"iao_charges": {"H246": 0.03, "H247": 0.06, "Ga14": 1.09, "In25": 1.24, "In30": 1.35, "O61": -0.86}}}, "ends_in_HSE06": {"start": [{"atom": "H246", "bonds_angstrom": {"In25": 1.751}}, {"atom": "H247", "bonds_angstrom": {"O61": 0.985}}, {"atom": "Ga14", "bonds_angstrom": {"O130": 1.784, "O72": 1.868, "O214": 1.884, "O61": 1.922}, "bond_angles_degrees": [98.6, 98.9, 106.0, 112.1, 115.9, 124.9]}, {"atom": "In25", "bonds_angstrom": {"H246": 1.751, "O188": 2.168, "O83": 2.188, "O184": 2.219, "O202": 2.226, "O203": 2.455}}, {"atom": "In30", "bonds_angstrom": {"O107": 1.999, "O127": 2.156, "O202": 2.157, "O223": 2.247, "O190": 2.365}}, {"atom": "O61", "bonds_angstrom": {"H247": 0.985, "Ga14": 1.922, "Ga11": 1.932}, "bond_angles_degrees": [100.0, 108.3, 148.2]}], "end": [{"atom": "H246", "bonds_angstrom": {"H247": 0.763}}, {"atom": "H247", "bonds_angstrom": {"H246": 0.763}}, {"atom": "Ga14", "bonds_angstrom": {"O61": 1.802, "O130": 1.824, "O72": 1.901, "O214": 1.935}, "bond_angles_degrees": [96.8, 102.1, 105.1, 111.8, 116.2, 123.0]}, {"atom": "In25", "bonds_angstrom": {"O83": 2.103, "O188": 2.105, "O202": 2.142, "O184": 2.186, "O203": 2.238}}, {"atom": "In30", "bonds_angstrom": {"O107": 2.001, "O127": 2.128, "O202": 2.196, "O223": 2.235, "O190": 2.358}}, {"atom": "O61", "bonds_angstrom": {"Ga14": 1.802, "Ga11": 1.828}, "bond_angles_degrees": [144.1]}]}, "near_atoms_in_HSE06_angstrom": {"start": {"H247": [-0.24, 0.35, -0.36], "H246": [0.57, -0.61, 0.6], "O61": [-0.46, 1.1, -0.95], "Ga14": [1.3, 1.53, -1.6], "In25": [0.57, -2.33, 0.26], "O203": [-0.6, -1.75, -1.82], "O72": [1.89, -0.21, -1.96], "Ga11": [-2.25, 1.71, -0.55], "O176": [-2.51, 1.07, 1.19], "O202": [-1.49, -2.65, 1.03], "O130": [2.13, 2.37, -0.27], "O107": [-0.77, -0.17, 3.15], "Zn49": [-2.38, -1.06, -2.15], "O243": [3.16, 0.31, 1.76], "O83": [2.66, -2.59, -0.34], "In30": [-2.26, -1.37, 2.59], "O178": [-3.49, 0.42, -1.3], "O184": [1.18, -3.11, 2.25], "O205": [-2.59, 2.45, -2.37], "O214": [1.67, 2.31, -3.27], "Ga9": [-0.36, -3.55, -2.31], "O188": [0.38, -4.23, -0.75], "Si147": [-3.87, 0.86, 2.02], "O128": [-0.18, 4.01, -2.16], "O223": [-4.21, -0.74, 1.67], "Si157": [-2.22, -4.02, 1.59], "O135": [-3.54, 0.68, 3.64], "O127": [-3.19, -3.31, 2.71], "O190": [-2.76, -1.43, 4.9]}, "top, those over 0.1 Å from the start": {"H247": [0.0, 0.0, 0.0], "H246": [0.38, -0.5, 0.61], "Ga14": [1.18, 1.5, -1.58], "In25": [0.52, -2.44, 0.18], "O203": [-0.53, -1.84, -1.74], "Ga11": [-2.16, 1.67, -0.54], "O188": [0.41, -4.34, -0.8]}, "end, those over 0.1 Å from the start": {"H247": [0.23, -0.27, 0.35], "H246": [0.43, -0.46, 1.06], "O61": [-0.58, 1.05, -1.23], "Ga14": [1.13, 1.48, -1.59], "In25": [0.51, -2.58, 0.18], "O203": [-0.5, -1.88, -1.69], "O130": [2.02, 2.39, -0.29], "Zn49": [-2.23, -1.0, -2.11], "O83": [2.56, -2.6, -0.28], "O205": [-2.69, 2.51, -2.38], "Ga9": [-0.32, -3.65, -2.36], "O188": [0.4, -4.42, -0.84]}}, "run_times": ["r²SCAN relaxation in our DFT code (245 atoms): 102 s on 16 vCPUs (AMD EPYC).", "r²SCAN single point with a search for lower states in our DFT code, 4 runs (245 to 246 atoms): 126 to 256 s each on 16 vCPUs (AMD EPYC).", "sketches of the reaction's routes from a model of springs: 3 s on 2 vCPUs (AMD EPYC).", "searches for saddles and their ends with a learned potential, and not DFT (246 atoms): 46 s on one shared H100.", "r²SCAN single point in our DFT code, 4 runs (246 atoms): 32 to 40 s each on 16 vCPUs (AMD EPYC).", "r²SCAN relaxation of a reaction's end in our DFT code, 10 runs (246 atoms): 74 to 234 s each on 16 vCPUs (AMD EPYC, Intel Xeon).", "r²SCAN elastic band in our DFT code, 2 runs (246 atoms): 504 to 695 s each on 16 vCPUs (AMD EPYC).", "HSE06 relaxation in our DFT code (245 atoms): 22 s on one H200.", "HSE06 single point with a search for lower states in our DFT code, 4 runs (245 to 246 atoms): 34 to 40 s each on one H200.", "HSE06 relaxation of a reaction's end in our DFT code, 2 runs (246 atoms): 14 to 18 s each on one H200.", "HSE06 elastic band in our DFT code (246 atoms): 73 s on one H200.", "HISS single point with a search for lower states in our DFT code, 4 runs (245 to 246 atoms): 50 to 61 s each on one H200.", "r²SCAN displacements of hydrogen in our DFT code, 3 runs (246 atoms): 252 to 286 s each on 16 vCPUs (AMD EPYC)."]}